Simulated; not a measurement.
{"formula": "GdTe3", "space_group": "Cmcm", "property": "electric field gradients and quadrupole couplings", "method": {"name": "r²SCAN+rVV10", "program": "dft", "known_error": "In our tests on 74 crystals, none a known magnet or with a U, 83 quadrupole couplings lay typically 10% from the measured ones, but small ones can be far off, and in four salts with nearly degenerate d orbitals Fe's Mössbauer splittings were mostly 1.6 to 3 times too large."}, "notes": ["The gradients are for atoms at rest. Vzz is the tensor's principal value of largest size. A coupling is the size of eQVzz/h, for the isotope's tabulated quadrupole moment Q (Stone, IAEA, INDC(NDS)-0833, 2021). A site's number counts its element's sites in the structure's order.", "Spin–orbit coupling is left out, which can move the gradients at and beside Gd and Te. In our tests it moved some heavy elements' by next to nothing, and Bi's in Bi₂Se₃ by over half.", "The gradient at Gd is less sure than the known error says: in our tests on three metals, Gd's was 0.4 to 1.6 times the measured one.", "The gradients are those of the magnetic state, whose order, uneven filling of the orbitals or slight distortion can give a site a gradient or an asymmetry that the structure's symmetry forbids. Where it makes a site's atoms differ, the largest is given. An NQR line leaves out the hyperfine field of that order, which would split it."], "caution": "Some of these results are doubtful; see the notes after them.", "structure": {"cell": {"a": 4.293, "b": 25.854, "c": 4.368}, "sites": [["Gd", "4c", 0, 0.17, 0.25], ["Te", "4c", 0, 0.2946, 0.25], ["Te", "4c", 0, 0.5725, 0.25], ["Te", "4c", 0, 0.9273, 0.25]], "relaxed_in": "r²SCAN+rVV10", "starting_structure": "a calculated one from the Open Quantum Materials Database"}, "values": {"sites": {"Gd": {"Vzz_1e21_V_per_m2": 0.36, "asymmetry": 0.43, "Vzz_axis": "along c", "isotope": "155Gd", "quadrupole_coupling_size_MHz": 11.1, "highest_NQR_line_MHz": 5.74}, "Te1": {"Vzz_1e21_V_per_m2": -4.94, "asymmetry": 0.31}, "Te2": {"Vzz_1e21_V_per_m2": -59.8, "asymmetry": 0.12}, "Te3": {"Vzz_1e21_V_per_m2": -60.0, "asymmetry": 0.05}}}, "ground_state": {"method": "r²SCAN+rVV10", "program": "dft", "energy_above_hull_meV_per_atom": 0, "magnetic_order": "antiferromagnetic"}, "notes_on_the_results": {"notes": ["At Gd, a coarser mesh of k-points changes the gradient by 15%.", "At Te1, Te2 and Te3, a coarser mesh of k-points may change the gradient by up to a quarter, or by 0.04 × 10²¹ V/m² where it is small.", "The remaining notes are on the crystal's structure and ground state.", "r²SCAN+rVV10 can choose the wrong magnetic order in a metal."]}, "run_times": {"this_property": ["r²SCAN+rVV10 single point with electric field gradients, 2 runs (16 atoms, spin-polarised): 88 s (180 k-points) and 2.4 min (384 k-points) on 16 vCPUs (AMD EPYC)."]}}